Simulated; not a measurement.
{"formula": "K2TcF6", "space_group": "P-3m1", "property": "electronic permittivity and Born charges", "method": {"name": "HSE06 perturbation theory, with the ions held, on the structure from r²SCAN, in its magnetic order and averaged over that order's domains", "program": "dft", "known_error": "In our tests of HSE06 on 15 magnetic insulators, beside four in which it gave no value or didn't finish, the electronic permittivity was typically 6% from the measured one, and no crystal's mean error was much over 10%, except in two compounds of Eu, whose values were 20 and 51% too high, but no tested crystal had a moment on a 4d or 5d metal."}, "notes": ["The indices and the reflectance, at normal incidence, hold well below the gap and above the vibrations, and the polarisability is by Clausius and Mossotti's relation. A single permittivity is a mean over directions, and the single index and the reflectance follow from the mean electronic permittivity. The principal indices are listed lowest first, and the birefringence is their spread.", "Tensors have x along a and y in the plane of a and b, and a Born tensor is that of the atom at its site's listed position, with a row for each direction of the field.", "The structure's stability wasn't tested in HSE06.", "The remaining notes are on the crystal's structure and ground state.", "r²SCAN can choose the wrong magnetic order, or give one to a crystal that really has none."], "caution": "The crystal's structure or ground state is in some doubt; see the notes after the results.", "structure": {"cell": {"a": 5.792, "c": 4.582}, "sites": [["K", "2d", "1/3", "2/3", 0.2934], ["Tc", "1a", 0, 0, 0], ["F", "6i", 0.1625, 0.8375, 0.7696]], "relaxed_in": "r²SCAN", "starting_structure": "a measured one from the Crystallography Open Database"}, "values": {"electronic_permittivity": 2.21, "refractive_index": 1.49, "principal_refractive_indices": [1.472, 1.495, 1.495], "birefringence": 0.023, "reflectance_below_the_gap": 0.038, "electronic_polarisability_Å3_per_formula_unit": 9.15, "electronic_permittivity_tensor": [[2.24, 0, 0], [0, 2.24, 0], [0, 0, 2.17]], "born_charges_e": [{"site": "K", "mean": 1.25, "tensor": [[1.27, 0, 0], [0, 1.27, 0], [0, 0, 1.22]]}, {"site": "Tc", "mean": 3.78, "tensor": [[3.88, 0, 0], [0, 3.88, 0], [0, 0, 3.59]]}, {"site": "F", "mean": -1.05, "tensor": [[-1.28, 0.36, 0.47], [0.36, -0.86, -0.27], [0.48, -0.28, -1.01]]}]}, "ground_state": {"method": "r²SCAN", "program": "dft", "energy_above_hull_meV_per_atom": 0, "magnetic_order": "antiferromagnetic"}, "notes_on_the_results": {"notes": ["The remaining notes are on the crystal's structure and ground state.", "Without a U, the gap in r²SCAN of a compound with moments on an open d shell can be several times too narrow."]}, "run_times": {"this_property": ["HSE06 single point (18 atoms, 18 k-points, spin-polarised): 27 s on 16 vCPUs (Intel Xeon).", "HSE06 DFPT permittivity and Born charges with their ground state (18 atoms, 18 k-points, further k-points of its own for the field's response, spin-polarised): 1.9 min on 32 vCPUs (AMD EPYC).", "Together these used 69 vCPU-minutes."]}}